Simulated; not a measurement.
{"formula": "KPrO2", "space_group": "R-3m", "property": "large polarons", "method": {"name": "r²SCAN, by Fröhlich's model and Feynman's solution of it, from the band masses, the Born charges and the vibrations at Γ", "program": "our DFT code", "known_error": "In our tests on six simple semiconductors and halides, the electrons' coupling lay within 20% of the value that follows from measurements in five (listed by Devreese, arXiv:cond-mat/0004497) and was half of it in CuCl (whose measured phonon we took from memory), and holes, edges of d or f bands and compounds of Pb, Bi or Po weren't tested; none of those tests used our PAW files with 4f in the core."}, "notes": ["With 4f held in the core, the band edges are those of the other electrons, and the real crystal may have a 4f level between them.", "Masses are in electron masses, at the polar phonons' energy from each band edge, and α is the Fröhlich coupling. The model leaves out short-range forces, which can trap a carrier whatever its α.", "Here k is in the reciprocal vectors of the cell that is given.", "The remaining notes are on the crystal's structure and ground state.", "Pr is calculated as trivalent, with its 4f electrons held in the core, so their moment and levels are left out. Its PAW file is pslibrary's, regenerated with an added f projector that was set by agreement with VASP.", "Pr's filled 4f level can really lie above the anions' bands, and narrow the gap greatly.", "The gap in r²SCAN is usually too narrow, unless a real 4f level lies inside it."], "caution": "The crystal's structure or ground state is in some doubt; see the notes after the results.", "structure": {"cell": {"a": 3.663, "c": 18.761}, "sites": [["K", "3a", 0, 0, 0], ["Pr", "3b", 0, 0, 0.5], ["O", "6c", 0, 0, 0.2316]], "relaxed_in": "r²SCAN", "starting_structure": "a measured one from the Crystallography Open Database"}, "values": {"electron_frohlich_coupling": 2.89, "electron_polaron_binding_meV": 176, "electron_polaron_mass_m_e": 1.3, "hole_frohlich_coupling": null, "hole_polaron_binding_meV": null, "hole_polaron_mass_m_e": null, "mean_longitudinal_polar_phonon_meV": 58}, "ground_state": {"method": "r²SCAN", "program": "our DFT code", "energy_above_hull_meV_per_atom": 0, "magnetic_order_without_4f_moments": "none"}, "notes_on_the_results": {"notes": ["ε∞ is 3.52 and ε₀ is 16.4, and 1/ε∞ − 1/ε₀, as a mean over directions, is 0.221. The longitudinal polar modes that screen most lie at about 60 meV.", "Electrons, at the zone-boundary point k = (0, 0.5, 1): the conductivity mass is 0.70, and α uses ⟨√m⟩² = 0.73. Summed over the polar modes, α is 2.89, and with a mean phonon of 58 meV the length √(ħ/2mω) is 9.5 Å. The polaron is bound by 176 meV, and its mass is 1.3.", "Holes, at Γ: the conductivity mass is 1.8, and α uses ⟨√m⟩² = 1.9, over 2 bands. Summed over the polar modes, α is 4.66, and with a mean phonon of 58 meV the length √(ħ/2mω) is 6.0 Å. The polaron is bound by 288 meV, and its mass is 8.3. With the band's anisotropy, the coupling is taken to add to the polaron's mass as α = 5.28 would in a round band. The bands' mixing, which is left out, would make the polaron heavier. By direction and band, the masses run from about 0.53 to 5.7 or more, so one mass stands for them only roughly. So heavy a carrier, with so short a length, may really be a small polaron, which this model doesn't describe. None of these numbers for the holes counts as a value, since in r²SCAN another valley at the zone-boundary point k = (0, 0.5, 1), or a flat stretch of the band, lies within 0.05 eV of their edge, and the model leaves that out.", "The remaining notes are on the crystal's structure and ground state.", "Learned potentials relaxed some other structures of this formula and put them higher, and DFT didn't calculate them, so one may still be lower."]}, "run_times": {"this_property": ["Our DFT code, r²SCAN DFPT Γ-point phonons, permittivity and Born charges with their ground state (4 atoms, 196 k-points, 256-point k-mesh for the field's response in a reduced basis, 672-point k-mesh for the sum of the electric susceptibility): 2.1 min on 4 vCPUs (AMD EPYC).", "Our DFT code, r²SCAN single point with band energies, 5 runs (4 atoms, 196 k-points): from 4 s (bands at 23 k-points) to 5 s (bands at 28 k-points) on 4 vCPUs (AMD EPYC), summing to 23 s.", "Together these used 9.8 vCPU-minutes."]}}